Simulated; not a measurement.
{"material": "MnSb on GaN(0001)", "family": "contacts to nitride semiconductors", "design": {"semiconductor": "GaN", "face": "(0001)", "contact": "MnSb"}, "method": "Our DFT code. The contact is strained by up to 7% to fit the semiconductor's face, in up to eight orientations. For each, the learned potential PET-MAD searches where the two crystals end and how their outer atoms lie. Cells are ranked by its interface energy plus its energy for straining 1 nm of the contact. The lowest four, of those within 0.4 J/m² of the lowest, are relaxed in r²SCAN with PAW at 480 eV. Each alternates semiconductor and contact, with no vacuum and two interfaces, which are searched separately. Unless the face is polar, its barrier is the mean of the two. The electrostatic potential in the semiconductor's middle places the bulk's HSE06 band edges against r²SCAN's Fermi level, and the result is the mean over the cells. A cell's k-mesh is shifted to leave out the zone's centre and its other high-symmetry points, so that r²SCAN's narrow gap holds the Fermi level back less. VASP supplied the edges' small steps from the k-mesh to the true extrema, and the valence edge's rise by spin–orbit coupling.", "check_against_measurements": {"summary": "This method failed its comparison with measurements on such contacts. Against published electron barriers of 13 contacts on GaN and AlN, it was 1.16 eV off (root mean square), though studies of n-type and p-type layers differ by more than that among themselves. Within one study, the difference between two contacts was 1.00 eV off, which is worse than the 0.42 eV of predicting none. AlGaN₂, BN, most compounds and interface energies are unchecked. That comparison came before the search was made to favour stoichiometric faces, and a rerun of most of its cases was still worse than predicting none. The calculated gaps of GaN and AlN are 3.15 and 5.61 eV, against a measured 3.43 (Liu et al., MRS Proceedings) and 6.02 (Physical Review B 82, 075208, 2010). So these values are this method's, and aren't known to be a real contact's.", "properties": {}}, "no_result": "1 of its 1 cells gave no result, as their electrons didn't reach self-consistency, their distances or energies were impossible, or their runs were lost.", "run_times": ["structure search with the learned potential PET-MAD (177 atoms): 688 s on 16 vCPUs (AMD EPYC)."]}